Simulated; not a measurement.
{"formula": "C14H14Cu2I2N4", "space_group": "C2/c", "property": "orbital make-up of the electronic states", "method": {"name": "r²SCAN+rVV10, with Löwdin's projections of the states", "program": "our DFT code", "known_error": "In our tests on 61 crystals, our DFT code and VASP agreed within 0.05 eV on a centre and 1 point on a share nine times in ten, but another choice of orbitals often changes a share by 10 to 60% of itself, and typically moves a centre by 0.1 eV, or by 0.3 for an early metal's d and 0.7 for a metal's p."}, "notes": ["Our DFT code projects the states on free atoms' orbitals, made orthogonal by Löwdin's method, and our own script averages over energy, so counts and shares are approximate.", "A shell's centre is the mean energy of the middle 80% of its filled states, over all its element's atoms, and its marks are the means around their 10% and 90% points. Its count includes its share of the bonds, so a formally empty shell has one too.", "Energies are from the valence-band top, and states are counted down to −12 eV. A shell may have gaps between its marks, so its centre is a mean and needn't be a level. Weight in a distant band can pull a mark far out, and the centre too.", "The shares of the highest filled and the lowest empty state are means over any states that are degenerate with them. Those within 0.3 eV can differ, since a flatter band nearby can outweigh that state.", "The rest of the states lies in shells that aren't named, such as most elements' outer s, or in no orbital, as between the atoms. Most metals' empty p shells aren't projected on, so their neighbours' counts and shares take in part of that weight.", "These states are calculated without spin–orbit coupling, which would split I 5p.", "The remaining notes are on the crystal's structure and ground state.", "r²SCAN binds monovalent Cu in halides too weakly against divalent Cu and the metal, by 0.3 to 0.5 eV for each Cu atom in our tests against measurement. So it makes the real CuCl, CuBr and CuI unstable, and halides with less Cu too stable.", "r²SCAN+rVV10 puts Cu's and Ag's filled d levels too high, so such a compound's gap is typically 0.6 to 1.1 eV too narrow, and can close."], "caution": "Some of these results are doubtful; see the notes after them.", "values": {"filled_shells": {"Cu 3d": {"electrons_per_atom": 9.7, "centre_eV": -1.12, "lower_mark_eV": -3.2, "upper_mark_eV": -0.1}, "C 2p": {"electrons_per_atom": 2.6, "centre_eV": -6.35, "lower_mark_eV": -9.8, "upper_mark_eV": -2.9}, "N 2p": {"electrons_per_atom": 3.3, "centre_eV": -5.6, "lower_mark_eV": -9.2, "upper_mark_eV": -2.6}, "H 1s": {"electrons_per_atom": 0.7, "centre_eV": -6.93, "lower_mark_eV": -10.3, "upper_mark_eV": -4.1}, "I 5p": {"electrons_per_atom": 5.6, "centre_eV": -2.32, "lower_mark_eV": -3.7, "upper_mark_eV": -0.4}}, "shares_within_0.3_eV_of_the_valence_band_top_percent": {"Cu 3d": 68, "I 5p": 17, "N 2p": 8, "C 2p": 2, "H 1s": 1, "the rest": 4}, "shares_within_0.3_eV_of_the_conduction_band_bottom_percent": {"C 2p": 53, "N 2p": 35, "Cu 3d": 5, "H 1s": 2, "I 5p": 1, "the rest": 4}, "shares_of_the_highest_filled_state_percent": {"Cu 3d": 74, "N 2p": 13, "C 2p": 3, "I 5p": 2, "H 1s": 2, "the rest": 6}, "shares_of_the_lowest_empty_state_percent": {"C 2p": 52, "N 2p": 34, "Cu 3d": 7, "I 5p": 1, "H 1s": 1, "the rest": 4}}, "structure": {"cell": {"a": 9.278, "b": 13.716, "c": 13.859, "beta": 105.63}, "sites": [["Cu", "4e", 0, 0.0122, 0.25], ["Cu", "4e", 0, 0.201, 0.25], ["C", "8f", 0.0027, 0.2371, 0.9945], ["C", "8f", 0.0049, 0.319, 0.4404], ["C", "8f", 0.0507, 0.3992, 0.303], ["C", "8f", 0.071, 0.0785, 0.5725], ["C", "8f", 0.077, 0.151, 0.5044], ["C", "8f", 0.0859, 0.2451, 0.9246], ["C", "8f", 0.0923, 0.1668, 0.8633], ["N", "8f", 0.0138, 0.0842, 0.8629], ["N", "8f", 0.0301, 0.3099, 0.3544], ["H", "8f", -0.0109, 0.3916, 0.4692], ["H", "8f", 0.0299, 0.4648, 0.3425], ["H", "8f", 0.1363, 0.0123, 0.577], ["H", "8f", 0.1451, 0.1417, 0.4526], ["H", "8f", 0.1465, 0.3112, 0.9179], ["H", "8f", 0.1672, 0.4008, 0.2996], ["H", "8f", 0.1596, 0.1707, 0.8104], ["I", "8f", 0.2501, 0.1095, 0.2687]], "relaxed_in": "r²SCAN+rVV10", "starting_structure": "a measured one from the Crystallography Open Database"}, "ground_state": {"method": "r²SCAN+rVV10", "program": "our DFT code", "energy_above_hull_meV_per_atom": 231, "magnetic_order": "none"}, "notes_on_the_results": {"notes": ["What a shell has below the lowest energy that is counted, as in the 2s bands of N, O and F, is left out, so its count can be short. That limit may run through a band here, so the marks and centres of H 1s may depend on it.", "The remaining notes are on the crystal's structure and ground state.", "Its volume ends 5% smaller than in the measured structure from which it began. The calculation leaves out thermal and zero-point expansion."]}, "run_times": {"this_property": ["Our DFT code, r²SCAN+rVV10 single point with density of states (72 atoms, 48 k-points, 320-point k-mesh for the density of states): 7.2 min on 16 vCPUs (Intel Xeon)."]}}